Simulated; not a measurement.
{"formula": "CoGe3", "space_group": "Cmce", "property": "plasma frequency and Fermi velocity", "method": {"name": "r²SCAN", "program": "The DFT code and BoltzTraP2 26.3.1", "known_error": "In our tests on 28 metals, its plasma frequencies missed the measured ones by 13% in the median and were mostly too high, most of all in the magnets Fe and FeSn, at 1.7 and 2.6 times the measured."}, "notes": ["BoltzTraP2 interpolated the bands from 7488 irreducible k-points. The sums over the Fermi surface are at 300 K, without spin–orbit coupling. The plasma frequency is Drude's, unscreened. All electrons are taken to have one mean free path λ, which isn't calculated. Correlations that make electrons heavier are left out.", "These are the figures of the magnetic order that is given, and can change much with that order.", "The remaining notes are on the crystal's structure and ground state.", "r²SCAN puts the magnetic metals Cr, Fe and Co too low in energy beside many of their compounds, so one that has been made can seem unstable, most of all where that element is among its competing phases."], "caution": "The crystal's structure or ground state is in some doubt; see the notes after the results.", "structure": {"cell": {"a": 15.558, "b": 5.642, "c": 5.65}, "sites": [["Co", "8d", 0.0823, 0, 0], ["Ge", "8f", 0, 0.155, 0.3451], ["Ge", "16g", 0.1687, 0.2409, 0.7396]], "relaxed_in": "r²SCAN", "starting_structure": "a guess, made by putting other elements into another crystal's structure, and relaxing or resizing it with learned potentials"}, "values": {"plasma_frequency_eV": 3.94, "rms_fermi_velocity_1e5_m_per_s": 4.81, "resistivity_times_mean_free_path_1e-16_ohm_m2": 17.0, "lowest_plasma_frequency_eV": 3.01, "highest_plasma_frequency_eV": 4.41, "resistivity_times_mean_free_path_along_best_axis_1e-16_ohm_m2": 14.5, "resistivity_times_mean_free_path_along_worst_axis_1e-16_ohm_m2": 23.7}, "ground_state": {"method": "r²SCAN", "program": "dft", "energy_above_hull_meV_per_atom": 140, "magnetic_order": "antiferromagnetic", "kind_of_order_is_decided_in_this_method": false}, "notes_on_the_results": {"notes": ["The plasma frequency is 4.41 eV along c, 4.25 along b and 3.01 along a, with a root mean square of 3.94. On their own k-mesh, these sums have 0.40 states per eV and atom at the Fermi level.", "The resistivity times λ is 14.5 × 10⁻¹⁶ Ω m² along c, 15.4 along b and 23.7 along a, with a harmonic mean of 17.0.", "The remaining notes are on the crystal's structure and ground state.", "The magnetic order is undecided, since the lowest states are too close to rank with confidence. DFT often gives a metal weak moments that the real one lacks, so this one's may not be real."]}, "run_times": {"this_property": ["r²SCAN single point with band energies, 27 runs (16 atoms, 420 k-points, spin-polarised): from 61 s (bands at 62 k-points) to 4.2 min (bands at 624 k-points) on 16 vCPUs (AMD EPYC), summing to 82 min.", "BoltzTraP2, band interpolation and Boltzmann transport, 5 runs (16 atoms, 16 bands): from 5 s (62 irreducible k-points) to 42 s (2,621 irreducible k-points) on 4 vCPUs (Intel Xeon), summing to 79 s.", "BoltzTraP2, band interpolation and Boltzmann transport (16 atoms, 16 bands, 7,488 irreducible k-points): 4.0 min on 32 vCPUs (AMD EPYC).", "Together these used 24 vCPU-hours."]}}